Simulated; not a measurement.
{"formula": "C12H10Cl2N2O6", "space_group": "P-1", "property": "spin–orbit splittings at the band edges", "method": {"name": "r²SCAN with spin–orbit coupling", "program": "dft", "known_error": "In our tests on 11 semiconductors with no atom heavier than tellurium, r²SCAN's split-off energies were typically 5% under the measured ones (in Carrier and Wei, arXiv:cond-mat/0403409), while its gaps are usually too narrow, and its spin splittings have had only one test against measurement (Sakano et al., arXiv:1205.3005)."}, "notes": ["The bands, and so the gap, were made self-consistent with spin–orbit coupling, with no atom moved.", "The crystal has an inversion, which with time reversal keeps every level twofold, so no band's spins are split.", "Coordinates of k are in the reciprocal axes of the conventional cell.", "The remaining notes are on the crystal's structure and ground state.", "In a crystal of molecules, the gap in r²SCAN+rVV10 was typically 35 to 45% narrower than by G₀W₀ in our tests."], "values": {"r²SCAN_gap_without_the_coupling_eV": 3.1, "r²SCAN_gap_with_the_coupling_eV": 3.1, "valence_top_at": "zone-boundary point k = (0, 0.5, −0.5)", "conduction_bottom_at": "zone-boundary point k = (0, 0, 0.5)", "valence_spin_splitting_meV": 0, "valence_spin_splitting_coefficient_α_eV_Å": 0, "conduction_spin_splitting_meV": 0, "conduction_spin_splitting_coefficient_α_eV_Å": 0}, "structure": {"cell": {"a": 6.545, "b": 6.97, "c": 6.902, "alpha": 101.74, "beta": 96.18, "gamma": 92.39}, "sites": [["C", "2i", 0.054, 0.3336, 0.0654], ["C", "2i", 0.1088, 0.8314, 0.5312], ["C", "2i", 0.137, 0.6633, 0.0414], ["C", "2i", 0.1959, 0.4954, 0.1089], ["C", "2i", 0.2097, 0.0355, 0.5974], ["C", "2i", 0.4026, 0.4786, 0.2162], ["H", "2i", 0.0958, 0.2016, 0.1148], ["H", "2i", 0.1541, 0.3294, 0.592], ["H", "2i", 0.2565, 0.06, 0.758], ["H", "2i", 0.3514, 0.0398, 0.5276], ["H", "2i", 0.4372, 0.6896, 0.6523], ["O", "2i", 0.2079, 0.6886, 0.5586], ["O", "2i", 0.4155, 0.3161, 0.287], ["O", "2i", 0.4534, 0.4004, 0.7662], ["N", "2i", 0.0848, 0.1911, 0.553], ["Cl", "2i", 0.2907, 0.8801, 0.0924]], "relaxed_in": "r²SCAN+rVV10", "starting_structure": "a measured one from the Crystallography Open Database"}, "ground_state": {"method": "r²SCAN+rVV10", "program": "dft", "energy_above_hull_meV_per_atom": 216, "magnetic_order": "none"}, "notes_on_the_results": {"notes": ["Without the coupling, neither edge is a threefold level that lies clear of the other bands, so no split-off energy is given."]}, "run_times": {"this_property": ["r²SCAN single point, 2 runs (32 atoms): 6 s (36 k-points) and 10 s (144 k-points) on 16 vCPUs (AMD EPYC).", "r²SCAN single point with band energies, 3 runs (32 atoms, 36 k-points): from 6 s (bands at 15 k-points) to 15 s (bands at 139 k-points) on 16 vCPUs (AMD EPYC), summing to 28 s.", "r²SCAN+SOC single point with band energies (32 atoms, 36 k-points, with a search for the band edges over many further k-points): 18 s on 16 vCPUs (AMD EPYC).", "Together these used 17 vCPU-minutes."]}}